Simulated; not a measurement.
{"formula": "Mg2SeS", "space_group": "R-3m", "property": "point defect", "of": {"defect": "Mg vacancy"}, "method": {"name": "r²SCAN supercell at one k-point, searched from several starting structures in PBEsol, corrected for its size, and set against HSE06's band edges", "program": "VASP 6.6.1, with our DFT code for the band edges and the permittivity, and pydefect 0.10.1 for the correction", "known_error": "This sort of defect wasn't checked systematically, but donors' levels deeper than 0.1 eV were 0.4 eV from measured ones on average, and anion vacancies' 0.6 eV, and localised holes were up to 0.8 eV too deep; formation energies were 0.5 eV off for Schottky and Frenkel pairs, nearly all in halides, and a like calculation of neutral oxygen vacancies was 0.8 eV off."}, "notes": ["Charges from +2 to −2 were calculated, in a supercell of 48 atoms whose images lie 10.0 Å apart. There, at one mean-value k-point, away from Γ, VASP relaxed 25 defect structures with PBEsol, and then, with r²SCAN, the best at each charge that the defect held. A relaxation stops, often at its first step in the second functional, once it is predicted to gain under 4 meV more in the first or 8 meV in the second, and that gain is counted. One that runs out of steps may have up to 50 meV left. The size correction (after Kumagai and Oba) uses a static permittivity of 15.9 to 16.1 by axis.", "Aligned by the mean electrostatic potential, HSE06's valence-band top lies 0.35 eV below r²SCAN's, and its conduction-band bottom 0.08 eV below r²SCAN's, whose gap is 2.62 eV with the supercell's settings. Unless it is said below, a deep level stays put while those edges move, so its depth changes by that edge's shift.", "At a charge of 0 or above, the vacancy's holes can bond the anions around it in many ways. So further starting structures brought those anions together, or moved one towards the empty site. The most promising new structures, if any, were also relaxed in r²SCAN, and count where it finds them clearly lower. A still lower one isn't ruled out.", "The remaining notes are on the crystal's structure and ground state.", "The gap in r²SCAN is typically 20 to 30% too narrow, by our tests."], "caution": "Some of these results are doubtful; see the notes after them.", "values": {"host_band_gap_eV": 2.89, "stable_charges": null, "transition_levels": [{"charges": "0/-1", "above_valence_band_eV": null, "below_conduction_band_eV": null}, {"charges": "-1/-2", "above_valence_band_eV": 0.72, "below_conduction_band_eV": 2.17, "kind": "hole localised at the defect"}], "formation_energy_with_fermi_level_at_valence_band_top_eV": {"+2": 1.1, "0": null, "-1": 2.25, "-2": 2.97}, "formation_energy_with_fermi_level_in_mid_gap_eV": 0.08, "growth_for_these_energies": {"favours_the_defect": "most", "chemical_potentials_from_elements_at_0_K_eV": {"Mg": -2.91}, "in_equilibrium_with": ["the phases into which the crystal would decompose, in its place", "solid MgSe from the Materials Project", "solid MgSe₂ from the Materials Project"]}, "opposite_growth": {"chemical_potentials_from_elements_at_0_K_eV": {"Mg": 0.0}, "in_equilibrium_with": ["the phases into which the crystal would decompose, in its place", "elemental Mg"], "adds_to_formation_energy_eV": 2.91}, "unpaired_electrons": {"-1": 1, "-2": 0}}, "structure": {"cell": {"a": 3.775, "c": 18.497}, "sites": [["Mg", "6c", 0, 0, 0.2469], ["Se", "3a", 0, 0, 0], ["S", "3b", 0, 0, 0.5]], "relaxed_in": "r²SCAN", "starting_structure": "a calculated one from the Alexandria database"}, "ground_state": {"method": "r²SCAN", "program": "our DFT code", "energy_above_hull_meV_per_atom": 19, "magnetic_order": "none"}, "notes_on_the_results": {"notes": ["The level (0/−1) isn't given: a further hole may well be held like the one before it, but this method can't show how deeply. At the level (−1/−2) the hole is localised on a single Se (one with 5 Mg neighbours). Its energy is taken from the orbital that it empties, in the distorted cell with that orbital filled, since r²SCAN would spread it out, and moves with the valence-band top from r²SCAN to HSE06. In our tests holes that spread this far over their neighbours came out 0.2 to 0.3 eV too deep in a cell of the usual size.", "At a charge of −2, its 3 nearest S (at first 2.64 Å away) move about 0.1 Å outwards, and its 3 nearest Se (at first 2.70 Å away) move about 0.05 Å outwards. At a charge of +2, one Se atom nearby moves 2.2 Å, into the empty site, and then has 2 Se at 2.47 Å and 2 S at 2.87 Å. At a charge of −1 the defect has the localised hole. 49% of its orbital is on one Se, with 33% in all on four more Se nearby. The first Se's 5 bonds to Mg, of 2.62 to 2.67 Å, lengthen by between 0.06 and 0.22 Å.", "These energies put the crystal 19 meV per atom above its competing phases of other formulas, which is within the functional's error, so it is taken as level with them, which narrows the chemical potentials' range or fixes them.", "The following capture's numbers are only for information, and aren't settled, since the carrier is loosely trapped, and in GaN such a one's emission came out 0.8 eV too low. At a charge of −1 the defect can capture an electron from the conduction-band bottom, which frees 2.17 eV. The atoms then move, by 1.9 amu^½ Å in mass-weighted distance, and give 0.51 eV to phonons, so the emission peaks at 1.66 eV. Of that relaxation, 0.23 eV is the correction for the cell's size, mostly for the ions' polarisation beyond it. The motion and its forces are only those within the cell. By the forces that set off that motion, the phonons' mean energy is 31 meV, and so the Huang–Rhys factor is 16. That makes the band 0.30 eV wide at half its height in the cold, and 0.40 eV at 300 K. The two states' parabolas cross 1.4 eV up, which is the classical barrier to capture without light. Any error in HSE06's gap passes into these energies.", "These further numbers aren't settled. By r²SCAN's own states, at +2, 0 and −2, without the trapped one, (+2/−2) lies 0.47 eV above the valence-band top.", "Whether a charge more positive than 0 is stable isn't known, since that turns on an energy that this method can't give.", "These numbers aren't settled, and are only for information. The charges that came out stable are +2, −1 and −2. With the Fermi level at the valence-band top, the formation energy came out at 2.21 eV or less at a charge of 0. A bound isn't a run's energy, but that of the next charge with a weakly bound carrier added. Counted from the valence-band top, the runs put the level (+2/−1) at 0.38 eV.", "With the Fermi level less than 1.41 eV below the conduction-band bottom its energy is below zero, so it would form until it had pushed the Fermi level back.", "At a charge of +2 it has in effect become Se on Mg's site beside a vacancy of Se. No barrier to that change was calculated, so a plain vacancy may persist, with other levels. Only the nearest neighbours are listed, so longer bonds may be left out. HSE06 often makes so wide a gap too narrow, by a few tenths of an eV or, in the widest, by over 2 eV, so levels may lie further from one edge or both than is given, and one just inside the true gap may be missed. The edges' error also passes into the formation energies of charged states, and of those with a shallow or localised carrier."]}, "run_times": {"this_property": ["Our DFT code, r²SCAN single point (4 atoms, 108 k-points): 4 s on 4 vCPUs (Intel Xeon).", "Our DFT code, HSE06 single point (4 atoms, 108 k-points): 10 s on 16 vCPUs (Intel Xeon).", "Our DFT code, r²SCAN single point with band energies (4 atoms, 256 k-points, bands at 4 k-points): 6 s on 4 vCPUs (Intel Xeon).", "Our DFT code, r²SCAN DFPT Γ-point phonons, permittivity and Born charges with their ground state (4 atoms, 108 k-points, further k-points of its own for the field's response): 18 s on 4 vCPUs (AMD EPYC).", "pydefect, finite-size charge corrections, 23 runs: 2 to 4 s each on 4 vCPUs (AMD EPYC), summing to 66 s.", "Its runs, timed or not, include those on the perfect crystal, and any on an element, but not those behind its hull of competing phases."]}}